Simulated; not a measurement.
{"step": "SiH2* → SiH* + H*", "face": "Mo(110)", "about": "Part of a network of reactions for the thermal atomic layer deposition of Mo on itself. The slab was cut from the crystal at rev-vdW-DF2's lattice (a = 3.149 Å), and is 6.7 Å thick, with its lowest 50% of atoms held. In rev-vdW-DF2's tests of this slab with Cl, CO and an adatom, a finer k-mesh than the energies' moved an energy of adsorption by up to 0.03 eV (1.5%), a wider cell (where the site was the same) by 0.02 eV (0.8%), and more held layers by 0.02 eV (0.9%), where the percentages are of those energies' mean size. ", "method": "Plane-wave PAW DFT in our DFT code. rev-vdW-DF2 made the structures and vibrations, from starts that learned potentials proposed, and r²SCAN+rVV10, optB88-vdW and RPBE are single points on those structures. optB88-vdW is close kin to rev-vdW-DF2, so their agreement shows little, and RPBE has no dispersion, so it binds large fragments too weakly. A star marks what is adsorbed. Each fragment is alone in its cell on a clean face, where a film that grows is crowded and rough. Energies are electronic, with no zero-point energy unless they say so. The slab is Mo64, with its lowest 32 atoms held, in a cell of 1.12 nm² by 22.5 Å, with a dipole correction. Its k-mesh is 2×2 shifted for structures and 3×3 for energies, which are extrapolated from a Gaussian smearing of 0.2 eV. Each energy had a search for lower electronic states. rev-vdW-DF2's also tested for a magnet, and the other methods have spin only where it found one. Wavenumbers are with the slab held still, so by the reduced mass the stretch of a bond to one of its atoms is too low, by up to about half where that atom is much the lighter. Reactants and products are each at their lowest found, and apart, from runs that aren't among those timed here. Atoms count as bonded within 1.22 times the sum of their covalent radii plus 0.1 Å, and hollows of different stacking aren't told apart.", "search": "The learned potential PET-MAD began 18 scans and 40 guesses with the bonds half made, and refined the lowest, which it also tried at 24 other places. DFT tried 2 of the lowest paths, and a lower one may exist. Moves between sites and conformers are taken to be faster than the step. One calculator jumped between all these structures, which is the likely cause of any warning on its trajectory's energy.", "known_errors": ["Against 15 barriers of small molecules on Ru, Rh, Ir and NiAl, derived from measurements (three are those of functionals that match molecular beams, one of them RPBE), the mean absolute error was 0.41 eV (46% of the mean size) in rev-vdW-DF2, 0.50 (55%) in r²SCAN+rVV10, 0.35 (39%) in optB88-vdW and 0.16 (18%) in RPBE. On average rev-vdW-DF2 put the 7 from the gas 0.56 eV (77%) too low, the 5 splittings on the surface 0.29 eV (31%) too low and the 3 recombinations 0.28 eV (22%) too high. In rev-vdW-DF2, 29 differences between them of over 0.2 eV (0.87 on average) were 58% off, and 86% had the right sign. So rev-vdW-DF2 missed our pass mark (0.2 eV and 25%, with differences under 50% off and 85% right in sign). RPBE met it. Trends between faces are barely tested. No measured case had a halogen, a precursor or a large ligand, or was on Mo or a silicide.", "A random 162 steps were searched again on PET-MAD alone, about three times as hard and from another seed. In rev-vdW-DF2 its top was over 0.1 eV lower (about 14% of a typical barrier) in 24, and that much higher in 11. Only 10 of the lower ones were converged saddles that lead to the products, and those were at most 0.5 eV lower.", "As a test of the program alone, VASP made r²SCAN+rVV10 single points on the same structures for 1099 steps of smaller fragments without spin. Its barriers differed from our DFT code's by a mean 0.004 eV (0.6% of their mean size), and by at most 0.03."], "outcome": "The top is a saddle that was converged on DFT's forces, with a negative curvature along its mode. DFT relaxations from its two sides gave the structures before and after it. Those could stop at 0.05 eV/Å, so either may be a shelf and no true minimum.", "reaction_energy_eV": {"rev-vdW-DF2": -0.39, "r²SCAN+rVV10": -0.44, "optB88-vdW": -0.39, "RPBE": -0.37, "range": "0.07 eV, 18% of their mean size (0.05 eV without RPBE)", "signs": "agree"}, "in_rev-vdW-DF2": {"apart": {"SiH2*": "Si to 4 Mo; H to 1 Mo", "H*": "H to 3 Mo", "SiH*": "Si to 4 Mo"}, "along_the_path": {"before": {"eV_against_the_top_on_the_structures_mesh": -0.04, "parting_Si1–H3_Å": 1.76, "bonded": "Si to 4 Mo; H to 1 Mo"}, "top": {"eV_against_the_top_on_the_structures_mesh": 0.0, "parting_Si1–H3_Å": 2.17, "bonded": "Si to 4 Mo; H to 1 Mo"}, "after": {"eV_against_the_top_on_the_structures_mesh": -0.62, "parting_Si1–H3_Å": 3.85, "bonded": "Si to 4 Mo; H to 3 Mo"}}, "at_the_top": {"bonds_to_the_slab_Å": {"Si1–Mo(s)": [2.5, 2.5, 2.56, 3.08], "H3–Mo(s)": [1.78]}, "own_bonds_Å": {"Si1–H2": 1.5}, "bader_charge_e": -0.49, "bader_charges_e": {"Si1": 0.47, "H2": -0.62, "H3": -0.34}, "work_function_eV": {"clean": 4.84, "with_it": 4.88}, "d_band_centre_of_the_bonded_atoms_when_clean_eV": -0.21, "largest_move_of_a_slab_atom_Å": 0.11, "wavenumbers_cm-1": "480i 159 206 327 349 440 554 1615 2110", "structure_Å": "Si1 0.00 0.00 1.83; H2 0.04 -0.03 3.33; H3 -1.77 1.25 1.86; Mo(s) -0.64 -1.56 -0.01; Mo(s) -1.54 1.09 0.10; Mo(s) 2.08 -1.47 0.09; Mo(s) 1.26 1.13 -0.01"}}, "run_times": ["a search for a fragment's poses with the learned potential PET-MAD (67 atoms): 83 s on 16 vCPUs (AMD EPYC).", "a search for a step's saddles with the learned potential PET-MAD (67 atoms): 225 s on 16 vCPUs (AMD EPYC).", "rev-vdW-DF2 search for a saddle and its ends in our DFT code, with the learned potential PET-MAD choosing the steps (67 atoms): 324 s on 16 vCPUs (AMD EPYC).", "rev-vdW-DF2 relaxation of a slab in our DFT code (64 atoms): 29 s on 16 vCPUs (AMD EPYC).", "rev-vdW-DF2 single point on a slab in our DFT code, with a search for lower electronic states, 3 runs (64 to 67 atoms): 19 to 242 s each on 16 vCPUs (AMD EPYC).", "r²SCAN+rVV10 single point on a slab in our DFT code, with a search for lower electronic states, 2 runs (64 to 67 atoms): 112 to 123 s each on 16 vCPUs (AMD EPYC).", "optB88-vdW single point on a slab in our DFT code, with a search for lower electronic states, 2 runs (64 to 67 atoms): 35 to 37 s each on 16 vCPUs (AMD EPYC).", "RPBE single point on a slab in our DFT code, with a search for lower electronic states, 2 runs (64 to 67 atoms): 29 to 32 s each on 16 vCPUs (AMD EPYC).", "rev-vdW-DF2 force constants of an adsorbate by finite differences in our DFT code (67 atoms): 223 s on 16 vCPUs (AMD EPYC)."]}